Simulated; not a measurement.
{"material": "Ta₂AlC on diamond(111)", "family": "contacts to diamond", "design": {"semiconductor": "diamond", "face": "(111)", "contact": "Ta2AlC", "termination": null}, "name": "Ta₂AlC on diamond(111)", "semiconductor": "diamond", "semiconductor_face": "(111)", "contact": "Ta2AlC", "contact_structure": "MAX phase", "contact_space_group": "P6_3/mmc", "spin": "none, so any magnetic order is left out", "terminating_element": null, "segregated_element": null, "method": "Periodic cells of alternating semiconductor and contact, each with two interfaces and its own orientation of the contact, which takes the strain. The learned potential PET-MAD chose each cell's endings and arrangement. Our DFT code then relaxed all but the semiconductor's middle in r²SCAN (PAW, 480 eV). A barrier joins r²SCAN's Fermi level to the bulk's HSE06 band edges through the electrostatic potential in that middle, with spin–orbit coupling in the valence edge. It and the interface energy are means of the cell's two interfaces. The interface energy is against the bulk semiconductor and the strained contact, whose strain energy is the learned potential's, at the chemical potentials given, which are in the middle of any range that is left free, and against the pure element for any added atoms. That with no reservoir has each cell at the potentials that favour it least, of those that the two crystals allow. A relaxation has settled once its forces are under 0.12 eV/Å and the next step promises under 0.03 eV, or once they are under 0.35 eV/Å and two steps have gained under 0.03 eV.", "check_against_measurements": {"summary": "This method failed its comparison with measurements on such contacts. Against published hole barriers of 38 contacts on bare or terminated diamond, it was 0.62 eV off (root mean square), and 0.31 eV too high on average. The difference between two contacts or terminations was 0.66 eV off, which ties with the 0.67 eV of predicting none. Compounds and interface energies are unchecked. That comparison came before terminated faces were made to keep their order, and a rerun of most of those cases was no better. The calculated gap is 5.30 eV, against a measured 5.47 (as quoted by Baumann and Nemanich, Journal of Applied Physics 83, 2072, 1998). So these values are this method's, and aren't known to be a real contact's.", "properties": {}}, "notes": ["with one cell, the barrier is that of the arrangement found, and another search could give a different one", "every interface is clean and at 0 K; the search lets the outer 3 to 4 Å of each crystal mix, which for a reactive metal can take up most or all of the contact, as that may be only 11 Å thick", "the search is short and can miss the lowest arrangement, and the barriers have no image lowering or band bending", "the k-mesh is shifted to leave out the zone's centre, so states at a band's very edge aren't sampled; a negative barrier means that the Fermi level lies in the band, and its size is rough", "VASP supplied the band edges' small steps from the k-mesh to the true extrema, and the spin–orbit shift"], "electron_barrier_eV": 4.5, "hole_barrier_eV": 0.8, "hse06_band_gap_eV": 5.3, "interface_energy_J_per_m2": 2.62, "interface_energy_with_no_reservoir_J_per_m2": 3.99, "values_are": "means over the cells", "cells_without_a_result": 0, "barrier_standard_error_eV": 0.14, "barrier_standard_error_is": "from the 0.14 eV by which such a contact's cells usually scatter", "chemical_potentials_against_the_elements_eV": {"C": 0.0, "Ta": -0.62, "Al": -1.24}, "cells": [{"contact_face": "(0001)", "contact_strains_percent": [-5.5, -5.5], "area_angstrom2": 22.0, "formula": "C81Al6Ta18", "electron_barrier_eV": 4.5, "hole_barrier_eV": 0.8, "interface_energy_J_per_m2": 2.62, "k_mesh": [6, 6, 1], "largest_force_eV_per_angstrom": 0.302, "relaxation_settled": true, "thickest_mixed_layer_angstrom": 0.0, "contact_atoms": 33, "contact_atoms_over_3.6_angstrom_from_the_semiconductors": 21, "structure_from_the_learned_potential": {"lattice_angstrom": [[5.035, 0.0, 0.0], [-2.518, 4.361, 0.0], [-0.85, 1.451, 38.146]], "species": ["Ta", "Ta", "Ta", "C", "C", "C", "Ta", "Ta", "Ta", "C", "C", "C", "C", "C", "C", "C", "C", "C", "C", "C", "C", "C", "C", "C", "C", "C", "C", "C", "C", "C", "C", "C", "C", "C", "C", "C", "C", "C", "C", "C", "C", "C", "C", "C", "C", "C", "C", "C", "C", "C", "C", "C", "C", "C", "C", "C", "C", "C", "C", "C", "C", "C", "C", "C", "C", "C", "C", "C", "C", "C", "C", "C", "C", "C", "C", "C", "C", "C", "C", "C", "C", "Ta", "Ta", "Ta", "C", "C", "C", "Ta", "Ta", "Ta", "Al", "Al", "Al", "Ta", "Ta", "Ta", "C", "C", "C", "Ta", "Ta", "Ta", "Al", "Al", "Al"], "cartesian_positions_angstrom": [[0.826, 2.905, -13.179], [3.362, 1.445, -13.178], [0.842, 0.012, -13.178], [-0.815, 2.905, -11.835], [4.188, 0.022, -11.834], [1.663, 1.435, -11.833], [2.518, 2.908, -10.675], [0.002, 4.363, -10.45], [0.0, 1.456, -10.388], [1.274, 0.723, -8.489], [3.768, 0.714, -8.487], [-0.006, 2.924, -8.487], [2.518, 2.908, -8.472], [0.002, 1.454, -8.011], [2.519, 1.461, -7.965], [-1.268, 3.633, -7.966], [1.264, 3.626, -7.962], [0.005, 1.459, -6.422], [2.523, 1.452, -6.414], [1.258, 3.639, -6.41], [-1.254, 3.64, -6.414], [1.264, 2.182, -5.913], [2.518, 4.368, -5.91], [3.782, 2.183, -5.914], [0.002, 4.363, -5.9], [1.259, 2.18, -4.366], [-1.252, 2.182, -4.369], [-0.001, 4.364, -4.362], [0.004, 0.007, -4.365], [1.261, 0.73, -3.848], [0.003, 2.91, -3.85], [3.778, 0.729, -3.85], [2.522, 2.91, -3.852], [1.259, 0.727, -2.313], [0.0, 2.907, -2.313], [3.777, 0.727, -2.313], [2.518, 2.907, -2.313], [2.518, 1.454, -1.799], [1.259, 3.634, -1.799], [0.0, 1.454, -1.799], [-1.259, 3.634, -1.799], [2.518, 1.454, -0.257], [1.259, 3.634, -0.257], [0.0, 1.454, -0.257], [-1.259, 3.634, -0.257], [-1.259, 2.18, 0.257], [-2.518, 4.361, 0.257], [1.259, 2.18, 0.257], [0.0, 4.361, 0.257], [-1.259, 2.18, 1.799], [-2.518, 4.361, 1.799], [1.259, 2.18, 1.799], [0.0, 4.361, 1.799], [0.0, 2.907, 2.313], [1.259, 0.727, 2.313], [2.518, 2.907, 2.313], [3.777, 0.727, 2.313], [0.0, 2.905, 3.848], [1.259, 0.727, 3.849], [2.519, 2.905, 3.856], [3.778, 0.724, 3.846], [0.002, 1.453, 4.359], [-1.256, 3.637, 4.363], [2.519, 1.451, 4.362], [1.257, 3.633, 4.362], [0.002, 1.452, 5.895], [-1.255, 3.636, 5.911], [1.257, 3.634, 5.908], [2.518, 1.448, 5.909], [-2.513, 4.365, 6.412], [-1.249, 2.18, 6.412], [1.255, 2.174, 6.413], [2.518, -0.004, 6.422], [-0.006, -0.009, 7.967], [1.265, 2.175, 7.965], [-1.262, 2.186, 7.967], [2.516, -0.003, 8.01], [2.515, 2.901, 8.463], [0.008, 2.889, 8.484], [1.242, 0.725, 8.484], [3.782, 0.739, 8.485], [2.515, -0.002, 10.386], [-0.003, 1.451, 10.444], [2.515, 2.905, 10.671], [0.811, 2.908, 11.829], [0.851, 0.018, 11.83], [3.363, 1.428, 11.83], [-0.831, 2.909, 13.174], [4.185, 0.009, 13.175], [1.67, 1.442, 13.175], [-0.008, 1.449, 15.464], [2.51, 2.902, 15.46], [2.51, -0.005, 15.466], [-0.849, 2.904, 17.752], [4.187, -0.004, 17.752], [1.67, 1.452, 17.752], [0.831, 2.903, 19.071], [0.832, -0.004, 19.071], [3.349, 1.449, 19.071], [-0.008, 1.449, 20.39], [2.509, 2.904, 20.39], [2.51, -0.004, 20.39], [-0.849, 2.899, 22.679], [4.186, -0.008, 22.683], [1.669, 1.445, 22.68]]}, "structure_relaxed_in_r2scan": {"lattice_angstrom": [[5.035, 0.0, 0.0], [-2.518, 4.361, 0.0], [-0.859, 1.446, 38.23]], "species": ["Ta", "Ta", "Ta", "C", "C", "C", "Ta", "Ta", "Ta", "C", "C", "C", "C", "C", "C", "C", "C", "C", "C", "C", "C", "C", "C", "C", "C", "C", "C", "C", "C", "C", "C", "C", "C", "C", "C", "C", "C", "C", "C", "C", "C", "C", "C", "C", "C", "C", "C", "C", "C", "C", "C", "C", "C", "C", "C", "C", "C", "C", "C", "C", "C", "C", "C", "C", "C", "C", "C", "C", "C", "C", "C", "C", "C", "C", "C", "C", "C", "C", "C", "C", "C", "Ta", "Ta", "Ta", "C", "C", "C", "Ta", "Ta", "Ta", "Al", "Al", "Al", "Ta", "Ta", "Ta", "C", "C", "C", "Ta", "Ta", "Ta", "Al", "Al", "Al"], "cartesian_positions_angstrom": [[0.839, 2.907, -13.195], [3.372, 1.45, -13.199], [0.853, 0.012, -13.192], [-0.82, 2.908, -11.856], [4.203, 0.013, -11.856], [1.682, 1.446, -11.861], [2.525, 2.904, -10.699], [0.018, 4.362, -10.483], [0.008, 1.462, -10.411], [1.284, 0.724, -8.496], [3.768, 0.707, -8.497], [-0.013, 2.928, -8.496], [2.515, 2.904, -8.468], [0.002, 1.453, -8.027], [2.526, 1.462, -7.975], [-1.275, 3.631, -7.973], [1.265, 3.623, -7.974], [-0.002, 1.451, -6.434], [2.518, 1.444, -6.422], [1.248, 3.628, -6.42], [-1.26, 3.634, -6.419], [1.258, 2.175, -5.918], [2.511, 4.357, -5.922], [3.774, 2.176, -5.92], [-0.004, 4.357, -5.905], [1.254, 2.176, -4.369], [-1.259, 2.178, -4.37], [-0.0, 4.358, -4.366], [-0.002, -0.001, -4.373], [1.257, 0.723, -3.855], [-0.004, 2.904, -3.854], [3.776, 0.726, -3.855], [2.515, 2.905, -3.859], [1.259, 0.727, -2.313], [0.0, 2.907, -2.313], [3.777, 0.727, -2.313], [2.518, 2.907, -2.313], [2.518, 1.454, -1.799], [1.259, 3.634, -1.799], [0.0, 1.454, -1.799], [-1.259, 3.634, -1.799], [2.518, 1.454, -0.257], [1.259, 3.634, -0.257], [0.0, 1.454, -0.257], [-1.259, 3.634, -0.257], [-1.259, 2.18, 0.257], [-2.518, 4.361, 0.257], [1.259, 2.18, 0.257], [0.0, 4.361, 0.257], [-1.259, 2.18, 1.799], [-2.518, 4.361, 1.799], [1.259, 2.18, 1.799], [0.0, 4.361, 1.799], [0.0, 2.907, 2.313], [1.259, 0.727, 2.313], [2.518, 2.907, 2.313], [3.777, 0.727, 2.313], [-0.002, 2.911, 3.852], [1.259, 0.726, 3.855], [2.516, 2.911, 3.859], [3.775, 0.725, 3.855], [-0.001, 1.457, 4.363], [-1.258, 3.635, 4.371], [2.517, 1.454, 4.367], [1.254, 3.634, 4.37], [-0.002, 1.452, 5.902], [-1.261, 3.636, 5.921], [1.262, 3.638, 5.919], [2.516, 1.455, 5.916], [-2.519, 4.368, 6.428], [-1.255, 2.179, 6.419], [1.254, 2.179, 6.413], [2.518, 0.001, 6.432], [-0.007, -0.011, 7.979], [1.271, 2.18, 7.968], [-1.266, 2.193, 7.974], [2.518, 0.002, 8.026], [2.516, 2.907, 8.468], [0.012, 2.887, 8.496], [1.234, 0.729, 8.498], [3.787, 0.748, 8.497], [2.511, -0.008, 10.411], [-0.018, 1.452, 10.482], [2.51, 2.91, 10.699], [0.819, 2.906, 11.856], [0.836, 0.007, 11.86], [3.35, 1.441, 11.856], [-0.839, 2.907, 13.194], [4.181, 0.004, 13.198], [1.665, 1.442, 13.191], [-0.012, 1.447, 15.493], [2.507, 2.899, 15.488], [2.505, -0.007, 15.496], [-0.849, 2.904, 17.787], [4.188, -0.002, 17.787], [1.669, 1.451, 17.786], [0.829, 2.903, 19.113], [0.83, -0.004, 19.115], [3.347, 1.45, 19.114], [-0.01, 1.448, 20.443], [2.507, 2.902, 20.441], [2.508, -0.005, 20.441], [-0.846, 2.906, 22.733], [4.188, 0.0, 22.741], [1.67, 1.452, 22.736]]}}], "notes_on_the_results": {"notes": ["the search could add or remove atoms at the chemical potentials given, as if from a reservoir, and the interface energy includes what that gained; had the two crystals been their only source, with pure elements left over, the same cells would give 3.99 J/m², or less if those elements reacted in turn"]}, "run_times": ["structure search with the learned potential PET-MAD (105 atoms): 469 s on 16 vCPUs (Intel Xeon).", "r²SCAN relaxation in our DFT code (105 atoms): 291 s on 16 vCPUs (AMD EPYC).", "r²SCAN single point in our DFT code (105 atoms): 204 s on 16 vCPUs (AMD EPYC)."]}